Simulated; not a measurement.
{"formula": "Cs8Au3Br4Cl", "space_group": "R-3m", "property": "electric field gradients and quadrupole couplings", "method": {"name": "r²SCAN+rVV10", "program": "dft", "known_error": "These runs use's own PAW data, which differ from the ground state's."}, "notes": ["The gradients are for atoms at rest. Vzz is the tensor's principal value of largest size. A coupling is the size of eQVzz/h, for the isotope's tabulated quadrupole moment Q (Stone, IAEA, INDC(NDS)-0833, 2021). A site's number counts its element's sites in the structure's order.", "Spin–orbit coupling is left out, which can move the gradients at and beside Au. In our tests it moved some heavy elements' by next to nothing, and Bi's in Bi₂Se₃ by over half.", "The remaining notes are on the crystal's structure and ground state.", "In our tests on compounds of Rh, Ir, Pd, Pt or Au with oxygen or a halogen, the gap in r²SCAN+rVV10 was typically 30 to 50% narrower than HSE06's, which may itself be too wide."], "caution": "Some of these results are doubtful; see the notes after them.", "structure": {"cell": {"a": 10.102, "c": 24.875}, "sites": [["Cs", "6c", 0, 0, 0.2498], ["Cs", "18h", 0.1642, 0.8358, 0.5816], ["Au", "9d", 0.5, 0, 0.5], ["Br", "3a", 0, 0, 0], ["Br", "9e", 0.5, 0, 0], ["Cl", "3b", 0, 0, 0.5]], "relaxed_in": "r²SCAN+rVV10", "starting_structure": "a calculated one from the Alexandria database"}, "values": {"sites": {"Cs1": {"Vzz_1e21_V_per_m2": -0.038, "asymmetry": 0.0, "isotope": "133Cs", "quadrupole_coupling_size_MHz": 0.0031, "highest_NQR_line_MHz": 0.0007}, "Cs2": {"Vzz_1e21_V_per_m2": -1.21, "asymmetry": 0.05, "isotope": "133Cs", "quadrupole_coupling_size_MHz": 0.1, "highest_NQR_line_MHz": 0.022}, "Au": {"Vzz_1e21_V_per_m2": -0.42, "asymmetry": 0.84, "Vzz_axis": "at 47° to its shortest bond (to Cs)", "isotope": "197Au", "quadrupole_coupling_size_MHz": 5.5, "highest_NQR_line_MHz": 3.06}, "Br1": {"Vzz_1e21_V_per_m2": 0.087, "asymmetry": 0.0, "isotope": "79Br", "quadrupole_coupling_size_MHz": 0.648, "highest_NQR_line_MHz": 0.324}, "Br2": {"Vzz_1e21_V_per_m2": -0.35, "asymmetry": 0.77, "isotope": "79Br", "quadrupole_coupling_size_MHz": 2.58, "highest_NQR_line_MHz": 1.41}, "Cl": {"Vzz_1e21_V_per_m2": 0.04, "asymmetry": 0.0, "isotope": "35Cl", "quadrupole_coupling_size_MHz": 0.08, "highest_NQR_line_MHz": 0.04}}}, "ground_state": {"method": "r²SCAN+rVV10", "program": "dft", "energy_above_hull_meV_per_atom": 70, "magnetic_order": "none"}, "notes_on_the_results": {"notes": ["By Löwdin's projections in the DFT code, Au's d orbitals hold 9.83 electrons, and dxy + dx²−y² − (dxz + dyz)/2 − dz² is 0.00, with z along the axis of Vzz. These counts move charge from anions to cations, so they compare only between sites with like neighbours, and to about 0.03 electron. A positive imbalance makes Vzz more positive, but uneven p orbitals, which aren't counted, often outweigh it.", "The gradient at Au is less sure than the known error says. Those of linear gold(I) were 11 to 38% too small, and those of square-planar gold(III) up to 1.9 mm/s off, most of all where the measured one is near zero.", "Where the asymmetry is near 1, Vzz's sign and axis say little."]}, "run_times": {"this_property": ["r²SCAN+rVV10 single point with electric field gradients (16 atoms, 4×4×4 k-mesh): 48 s on 4 vCPUs (Intel Xeon).", "r²SCAN+rVV10 single point (16 atoms, 4×4×4 k-mesh): 20 s on 16 vCPUs (Intel Xeon).", "Together these used 8.5 vCPU-minutes."]}}